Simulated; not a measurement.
{"formula": "CuInTe2", "space_group": "I-42d", "property": "the gap's shift by zero-point motion and by warming, and its slope", "method": {"name": "the gap with temperature, starting from the crystal as relaxed in r²SCAN+rVV10", "program": "VASP 6.6.1; our DFT code; the learned potential PET-OMAD; the learned potential PET-MAD", "settings": {"functional": "r2SCAN"}, "run_in": "r²SCAN", "in_general": "Second-order perturbation theory (Allen, Heine and Cardona, non-adiabatic) shifts the ground state's band edges by PBEsol's or r²SCAN's harmonic phonons, corrected for long polar waves. Thermal expansion comes from a learned potential, which relaxes the crystal itself, and its effect from the ground state's method. Anharmonicity, spin–orbit coupling and excitons are omitted. PBE's zero-point shifts mostly lie within 25% of measured ones (Miglio and others, 2020), and slopes are usually too gentle. A run that names no functional takes r²SCAN where the tool allows that for the crystal, and otherwise PBEsol. In our tests on 15 crystals, r²SCAN's zero-point shifts were 40% over measured ones at the median. PBEsol's shifts are ABINIT's or Quantum ESPRESSO 7.5's, with our own pseudopotentials. r²SCAN's are VASP's, from displaced supercells. Our scripts join the sums and work out α, the expansion, supercells' force constants and, outside ABINIT, the longest waves."}, "structure": {"cell": {"a": 6.199, "c": 12.415}, "sites": [["Cu", "4a", 0, 0, 0], ["In", "4b", 0, 0, 0.5], ["Te", "8d", 0.2156, 0.25, 0.125]], "relaxed_in": "r²SCAN+rVV10", "starting_structure": "a measured one from the Crystallography Open Database"}, "values": {"zero-point_shift_of_the_gap_with_r²SCAN's_phonons_in_meV": null, "shift_of_the_gap_at_300_K_from_the_static_crystal's_with_r²SCAN's_phonons_in_meV": null, "change_of_the_gap_with_temperature_near_300_K_with_r²SCAN's_phonons_in_meV/K": null, "change_of_the_gap_with_temperature_near_300_K_at_a_fixed_lattice_with_r²SCAN's_phonons_in_meV/K": null, "zero-point_shift_of_the_gap_at_a_fixed_lattice_with_r²SCAN's_phonons_in_meV": null, "shift_of_the_gap_at_300_K_at_a_fixed_lattice_with_r²SCAN's_phonons_in_meV": null, "band_gap_at_300_K_with_r²SCAN's_phonons_in_eV": null, "Fröhlich_coupling_α_of_the_more_strongly_coupled_carrier_with_r²SCAN's_phonons": null}, "notes_on_the_results": {"notes": ["The gap with temperature, by the non-adiabatic theory of Allen, Heine and Cardona in VASP, with r²SCAN's electrons and harmonic phonons in the ground state's own cell: no result. The long polar waves need the crystal's Born charges, which couldn't be had. The response to a field didn't converge with the k-points."]}, "run_times": {"this_calculation": ["Our DFT code, r²SCAN single point (8 atoms, 144 k-points): 19 s on 4 vCPUs (Intel Xeon).", "Our DFT code, r²SCAN DFPT permittivity and Born charges with their ground state (8 atoms, 144 k-points, 1,152-point k-mesh for the field's response in a reduced basis): 4.0 min on 16 vCPUs (Intel Xeon).", "Our DFT code, r²SCAN DFPT permittivity and Born charges with their ground state (8 atoms, 800 k-points, 1,600-point k-mesh for the field's response in a reduced basis): 13 min on 32 vCPUs (AMD EPYC).", "The learned potential PET-OMAD, relaxation, and quasi-harmonic phonons in supercells (8-atom unit cell): 1.8 min on 4 vCPUs (Intel Xeon).", "Our DFT code, r²SCAN+rVV10 single point, 7 runs (8 atoms, 144 k-points): 35 to 46 s each on 4 vCPUs, summing to 4.9 min.", "Our DFT code, r²SCAN+rVV10 single point with band energies, 7 runs (8 atoms, 5×5×5 k-mesh, bands at 31 k-points): 55 to 72 s each on 4 vCPUs, summing to 7.0 min.", "The learned potential PET-MAD, relaxation, and quasi-harmonic phonons in supercells (8-atom unit cell): 2.8 min on 4 vCPUs (Intel Xeon).", "Together these used 9.3 vCPU-hours."]}}